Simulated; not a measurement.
{"formula": "NdRhGe2", "space_group": "Cmcm", "property": "electric field gradients and quadrupole couplings", "method": {"name": "r²SCAN", "program": "our DFT code", "known_error": "In our tests on 74 crystals, 83 quadrupole couplings of various elements lay typically 10% from the measured ones, and within 25% four times in five, though small ones can be far off."}, "notes": ["The gradients are for atoms at rest. Vzz is the tensor's principal value of largest size. A coupling is the size of eQVzz/h, for the isotope's tabulated quadrupole moment Q (Stone, IAEA, INDC(NDS)-0833, 2021). A site's number counts its element's sites in the structure's order.", "In our tests on five metals of lanthanides with 4f in the core, each relaxed in both codes, our DFT code's and VASP's gradients at atoms other than the lanthanide and Pt differed by up to a quarter, and small ones and their asymmetries by more.", "Any hyperfine field from the 4f moments of Nd is left out.", "The remaining notes are on the crystal's structure and ground state.", "Nd is calculated as trivalent, with its 4f electrons held in the core, so their moment and levels are left out. Its PAW file is pslibrary's, regenerated with an added f projector that was set by agreement with VASP."], "caution": "Some of these results are doubtful; see the notes after them.", "structure": {"cell": {"a": 4.329, "b": 17.004, "c": 4.347}, "sites": [["Nd", "4c", 0, 0.1077, 0.25], ["Rh", "4c", 0, 0.3194, 0.25], ["Ge", "4c", 0, 0.4598, 0.25], ["Ge", "4c", 0, 0.7493, 0.25]], "relaxed_in": "r²SCAN", "starting_structure": "a calculated one from the Materials Project"}, "values": {"sites": {"Nd": {"Vzz_1e21_V_per_m2": null}, "Rh": {"Vzz_1e21_V_per_m2": -1.74, "asymmetry": 0.43}, "Ge1": {"Vzz_1e21_V_per_m2": 10.1, "asymmetry": 0.38, "Vzz_axis": "along c", "isotope": "73Ge", "quadrupole_coupling_size_MHz": 47.7, "highest_NQR_line_MHz": 7.85}, "Ge2": {"Vzz_1e21_V_per_m2": -4.64, "asymmetry": 0.16, "Vzz_axis": "along b", "isotope": "73Ge", "quadrupole_coupling_size_MHz": 22.0, "highest_NQR_line_MHz": 3.66}}}, "ground_state": {"method": "r²SCAN", "program": "our DFT code", "energy_above_hull_meV_per_atom": 0, "magnetic_order_without_4f_moments": "none"}, "notes_on_the_results": {"notes": ["In 10²¹ V/m², Vzz comes out as +3.09 (asymmetry 0.13) at Nd. That isn't given as a value, since the 4f electrons are frozen as a round shell, which leaves out their own gradient.", "By Löwdin's projections, Ge1's p orbital along the axis of Vzz holds 0.84 electrons, and the two across it 1.04 each on average; Ge2's p orbital along the axis of Vzz holds 1.03 electrons, and the two across it 0.90 each on average. These counts move charge from anions to cations, so they compare only between sites with like neighbours, and to about 0.03 electron. In our tests an imbalance of under 0.2 electron followed the gradient poorly.", "At Rh, a coarser mesh of k-points may change the gradient by up to a quarter, or by 0.04 × 10²¹ V/m² where it is small.", "The remaining notes are on the crystal's structure and ground state.", "Learned potentials relaxed some other structures of this formula and put them higher, and DFT didn't calculate them, so one may still be lower."]}, "run_times": {"this_property": ["Our DFT code, r²SCAN single point with electric field gradients, 2 runs (8 atoms): 15 s (1,200 k-points) and 23 s (2,560 k-points) on 16 vCPUs (AMD EPYC).", "Our DFT code, r²SCAN single point (8 atoms, 512 k-points): 35 s on 16 vCPUs (AMD EPYC).", "Together these used 19 vCPU-minutes."]}}